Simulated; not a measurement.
{"formula": "CsRb2NpBr6", "space_group": "P2_1/c", "property": "magnetic ordering temperature, exchange couplings and magnons", "method": {"name": "r²SCAN+U (U = 1 eV on Np) fit to collinear orders' energies, with a classical Monte Carlo", "program": "The DFT code and UppASD 6.0.2", "known_error": "Our tests had too few crystals with such spins to give its error."}, "notes": ["These values belong to the calculated collinear order, which may well not be the real one, and another order would have others.", "The couplings are from the energies of collinear orders, with the relaxed crystal held. 13 runs were made, in cells of up to 40 atoms. The k-meshes have 8 to 12 points.", "The remaining notes are on the crystal's structure and ground state.", "The ground state's moments on neptunium are the spins alone, without the orbital moments that spin–orbit coupling brings. The real moments on neptunium, and their order, may be quite different, or they may vanish.", "r²SCAN+U can choose the wrong magnetic order, or give one to a crystal that really has none."], "caution": "Some of these results are doubtful; see the notes after them.", "structure": {"cell": {"a": 8.17, "b": 9.014, "c": 14.645, "beta": 127.72}, "sites": [["Cs", "2a", 0, 0, 0], ["Rb", "4e", 0.2682, 0.0782, 0.736], ["Np", "2d", 0.5, 0, 0.5], ["Br", "4e", 0.1247, 0.0837, 0.2751], ["Br", "4e", 0.2649, 0.6678, 0.0531], ["Br", "4e", 0.4432, 0.2336, 0.0928]], "relaxed_in": "r²SCAN+U (U = 1 eV on Np)", "starting_structure": "a calculated one from the Alexandria database"}, "values": {"curie_temperature_K": null}, "ground_state": {"method": "r²SCAN+U", "program": "dft", "energy_above_hull_meV_per_atom": 28, "magnetic_order": "ferromagnetic", "kind_of_order_is_decided_in_this_method": false}, "notes_on_the_results": {"notes": ["The fit is too poor for any of the figures below to be given as a value. Such a misfit comes from couplings of more than two spins, from orbitals that are filled differently in different orders, or from longer couplings than could be fitted.", "They are fitted to E = −Σ J e·e over pairs of unit vectors, so a positive J favours parallel spins. There are 4 couplings, out to 9.0 Å, which take in those of longer bonds. Of the couplings, 3 are too small to tell from none, and taken as none. The fit misses the energies by 0.00 meV per spin, where those energies span 0.02 meV per spin. The spins are Np 4.0 μB, by the orders' net moments. Spin–orbit coupling is left out, and the functional describes the f moments of Np badly, so what follows may be far from the truth.", "No coupling reaches 0.01 meV, so its spins are as good as free, and there are no values.", "The remaining notes are on the crystal's structure and ground state.", "The magnetic order is undecided, since the lowest states are too close to rank with confidence. The spins lie 8.2 Å or more apart and hardly couple, so they would be paramagnetic at all but the lowest temperatures."]}, "run_times": {"this_property": ["r²SCAN+U single point, 12 runs (spin-polarised): from 36 s (20 atoms, 12 k-points) to 2.4 min (40 atoms, 9 k-points) on 16 vCPUs (Intel Xeon), summing to 15 min.", "r²SCAN+U single point (20 atoms, 12 k-points, spin-polarised): 2.2 min on 4 vCPUs (Intel Xeon).", "Together these used 4.3 vCPU-hours."]}}